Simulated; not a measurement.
{"series": "dissociative adsorption, as the crystal changes (reaction: H₂Se(g) → SeH* + H*; face: (110); cover of the other sites: none; site: two bonded surface atoms)", "what_changes": "the crystal", "about": "These values are gathered from the members' own records, and the series may have further members that aren't given here. A pair of members is compared in the methods that have both. The methods disagree on it if two put it in opposite orders, each by more than any stated margin, and it's otherwise too close to tell if one is within that margin. Signs are counted likewise. A percentage is null where the mean size is within the margin. Agreement between methods doesn't show that they're right.", "quantities": [{"quantity": "the barrier from the lowest earlier minimum on the surface to the saddle, in eV", "methods_and_checks": ["Plane-wave PAW DFT on slabs in VASP 6.6.1, with no zero-point terms. A learned potential proposed the structures, r²SCAN+rVV10 converged them, and any other method is a single point on those. This sort of step missed our check against measurements. Against 3 measured activation energies of hydrides' and HCl's sticking on Si(001) and Ge(001), with zero-point terms added and the lowest of our mechanisms for each, r²SCAN+rVV10 was off by 0.33 eV on average (98% of their mean size), and too low in each. On the same structures the error was 0.26 eV (77%) in HSE06-D3(BJ), 0.21 eV (62%) in rev-vdW-DF2, 0.19 eV (57%) in RPBE. An apparent activation energy of sticking is only a rough measure of the saddle's energy from the gas. These checks, and any counts of repeated searches, are from calculations in our DFT code, another code. On our DFT code's structures for 81 cases, VASP's barriers and energies differed from that code's by a mean 0.016 eV in r²SCAN+rVV10 (1.4% of their mean size), by 0.009 eV or less in HSE06-D3(BJ) and RPBE (under 1%), and by 0.031 eV in rev-vdW-DF2 (3%). In the 38 quickest of 64 cases that were repeated whole, r²SCAN+rVV10's values differed by a median 0.013 eV (1%). But three of those searches ended with another path or site, and had values up to fourfold, or 1.5 eV, apart. RPBE has no dispersion term, so can put a state that dispersion binds, as it does a large adsorbed molecule, far too high. The methods' agreement is therefore also counted without it."], "members": [{"member": "AlAs, at two bonded surface atoms (bare Al and bare As)", "r²SCAN+rVV10": 0.72, "HSE06-D3(BJ)": 0.78, "rev-vdW-DF2": 0.71, "RPBE": 0.67}, {"member": "GaP, at two bonded surface atoms (bare Ga and bare P)", "r²SCAN+rVV10": 0.69, "HSE06-D3(BJ)": 0.74, "rev-vdW-DF2": 0.66, "RPBE": 0.61}], "agreement": {"margin": 0.03, "all methods but RPBE": {"on_each_member's_sign": {"agree": 2, "disagree": 0}, "on_each_pair's_order": {"agree": 0, "disagree": 0, "too_close_to_tell": 1}}, "all methods": {"on_each_member's_sign": {"agree": 2, "disagree": 0}, "on_each_pair's_order": {"agree": 0, "disagree": 0, "too_close_to_tell": 1}}, "HSE06-D3(BJ) against r²SCAN+rVV10": {"on_each_member's_sign": {"agree": 2, "disagree": 0}, "on_each_pair's_order": {"agree": 0, "disagree": 0, "too_close_to_tell": 1}, "mean_difference": 0.055, "mean_absolute_difference_as_percent_of_the_mean_size": 7.8, "mean_absolute_difference_in_changes_between_members_as_percent_of_their_mean_size": 33.3}, "rev-vdW-DF2 against r²SCAN+rVV10": {"on_each_member's_sign": {"agree": 2, "disagree": 0}, "on_each_pair's_order": {"agree": 0, "disagree": 0, "too_close_to_tell": 1}, "mean_difference": -0.02, "mean_absolute_difference_as_percent_of_the_mean_size": 2.8, "mean_absolute_difference_in_changes_between_members_as_percent_of_their_mean_size": 66.7}, "RPBE against r²SCAN+rVV10": {"on_each_member's_sign": {"agree": 2, "disagree": 0}, "on_each_pair's_order": {"agree": 0, "disagree": 0, "too_close_to_tell": 1}, "mean_difference": -0.065, "mean_absolute_difference_as_percent_of_the_mean_size": 9.2, "mean_absolute_difference_in_changes_between_members_as_percent_of_their_mean_size": 100.0}}}, {"quantity": "the largest rise on the whole way from the reactants to the products, any desorption included, in eV", "methods_and_checks": ["Plane-wave PAW DFT on slabs in VASP 6.6.1, with no zero-point terms. A learned potential proposed the structures, r²SCAN+rVV10 converged them, and any other method is a single point on those. This sort of step missed our check against measurements. Against 3 measured activation energies of hydrides' and HCl's sticking on Si(001) and Ge(001), with zero-point terms added and the lowest of our mechanisms for each, r²SCAN+rVV10 was off by 0.33 eV on average (98% of their mean size), and too low in each. On the same structures the error was 0.26 eV (77%) in HSE06-D3(BJ), 0.21 eV (62%) in rev-vdW-DF2, 0.19 eV (57%) in RPBE. An apparent activation energy of sticking is only a rough measure of the saddle's energy from the gas. These checks, and any counts of repeated searches, are from calculations in our DFT code, another code. On our DFT code's structures for 81 cases, VASP's barriers and energies differed from that code's by a mean 0.016 eV in r²SCAN+rVV10 (1.4% of their mean size), by 0.009 eV or less in HSE06-D3(BJ) and RPBE (under 1%), and by 0.031 eV in rev-vdW-DF2 (3%). In the 38 quickest of 64 cases that were repeated whole, r²SCAN+rVV10's values differed by a median 0.013 eV (1%). But three of those searches ended with another path or site, and had values up to fourfold, or 1.5 eV, apart. RPBE has no dispersion term, so can put a state that dispersion binds, as it does a large adsorbed molecule, far too high. The methods' agreement is therefore also counted without it."], "members": [{"member": "AlAs, at two bonded surface atoms (bare Al and bare As)", "r²SCAN+rVV10": 0.72, "HSE06-D3(BJ)": 0.78, "rev-vdW-DF2": 0.71, "RPBE": 0.67}, {"member": "GaP, at two bonded surface atoms (bare Ga and bare P)", "r²SCAN+rVV10": 0.69, "HSE06-D3(BJ)": 0.74, "rev-vdW-DF2": 0.66, "RPBE": 0.61}], "agreement": {"margin": 0.03, "all methods but RPBE": {"on_each_member's_sign": {"agree": 2, "disagree": 0}, "on_each_pair's_order": {"agree": 0, "disagree": 0, "too_close_to_tell": 1}}, "all methods": {"on_each_member's_sign": {"agree": 2, "disagree": 0}, "on_each_pair's_order": {"agree": 0, "disagree": 0, "too_close_to_tell": 1}}, "HSE06-D3(BJ) against r²SCAN+rVV10": {"on_each_member's_sign": {"agree": 2, "disagree": 0}, "on_each_pair's_order": {"agree": 0, "disagree": 0, "too_close_to_tell": 1}, "mean_difference": 0.055, "mean_absolute_difference_as_percent_of_the_mean_size": 7.8, "mean_absolute_difference_in_changes_between_members_as_percent_of_their_mean_size": 33.3}, "rev-vdW-DF2 against r²SCAN+rVV10": {"on_each_member's_sign": {"agree": 2, "disagree": 0}, "on_each_pair's_order": {"agree": 0, "disagree": 0, "too_close_to_tell": 1}, "mean_difference": -0.02, "mean_absolute_difference_as_percent_of_the_mean_size": 2.8, "mean_absolute_difference_in_changes_between_members_as_percent_of_their_mean_size": 66.7}, "RPBE against r²SCAN+rVV10": {"on_each_member's_sign": {"agree": 2, "disagree": 0}, "on_each_pair's_order": {"agree": 0, "disagree": 0, "too_close_to_tell": 1}, "mean_difference": -0.065, "mean_absolute_difference_as_percent_of_the_mean_size": 9.2, "mean_absolute_difference_in_changes_between_members_as_percent_of_their_mean_size": 100.0}}}, {"quantity": "the saddle's energy from the gas, in eV", "methods_and_checks": ["Plane-wave PAW DFT on slabs in VASP 6.6.1, with no zero-point terms. A learned potential proposed the structures, r²SCAN+rVV10 converged them, and any other method is a single point on those. This sort of step missed our check against measurements. Against 3 measured activation energies of hydrides' and HCl's sticking on Si(001) and Ge(001), with zero-point terms added and the lowest of our mechanisms for each, r²SCAN+rVV10 was off by 0.33 eV on average (98% of their mean size), and too low in each. On the same structures the error was 0.26 eV (77%) in HSE06-D3(BJ), 0.21 eV (62%) in rev-vdW-DF2, 0.19 eV (57%) in RPBE. An apparent activation energy of sticking is only a rough measure of the saddle's energy from the gas. These checks, and any counts of repeated searches, are from calculations in our DFT code, another code. On our DFT code's structures for 81 cases, VASP's barriers and energies differed from that code's by a mean 0.016 eV in r²SCAN+rVV10 (1.4% of their mean size), by 0.009 eV or less in HSE06-D3(BJ) and RPBE (under 1%), and by 0.031 eV in rev-vdW-DF2 (3%). In the 38 quickest of 64 cases that were repeated whole, r²SCAN+rVV10's values differed by a median 0.013 eV (1%). But three of those searches ended with another path or site, and had values up to fourfold, or 1.5 eV, apart. RPBE has no dispersion term, so can put a state that dispersion binds, as it does a large adsorbed molecule, far too high. The methods' agreement is therefore also counted without it."], "members": [{"member": "AlAs, at two bonded surface atoms (bare Al and bare As)", "r²SCAN+rVV10": -0.36, "HSE06-D3(BJ)": -0.44, "rev-vdW-DF2": -0.3, "RPBE": 0.2}, {"member": "GaP, at two bonded surface atoms (bare Ga and bare P)", "r²SCAN+rVV10": -0.3, "HSE06-D3(BJ)": -0.37, "rev-vdW-DF2": -0.26, "RPBE": 0.28}], "agreement": {"margin": 0.03, "all methods but RPBE": {"on_each_member's_sign": {"agree": 2, "disagree": 0}, "on_each_pair's_order": {"agree": 1, "disagree": 0}}, "all methods": {"on_each_member's_sign": {"agree": 0, "disagree": 2}, "on_each_pair's_order": {"agree": 1, "disagree": 0}}, "HSE06-D3(BJ) against r²SCAN+rVV10": {"on_each_member's_sign": {"agree": 2, "disagree": 0}, "on_each_pair's_order": {"agree": 1, "disagree": 0}, "mean_difference": -0.075, "mean_absolute_difference_as_percent_of_the_mean_size": 22.7, "mean_absolute_difference_in_changes_between_members_as_percent_of_their_mean_size": 16.7}, "rev-vdW-DF2 against r²SCAN+rVV10": {"on_each_member's_sign": {"agree": 2, "disagree": 0}, "on_each_pair's_order": {"agree": 1, "disagree": 0}, "mean_difference": 0.05, "mean_absolute_difference_as_percent_of_the_mean_size": 15.2, "mean_absolute_difference_in_changes_between_members_as_percent_of_their_mean_size": 33.3}, "RPBE against r²SCAN+rVV10": {"on_each_member's_sign": {"agree": 0, "disagree": 2}, "on_each_pair's_order": {"agree": 1, "disagree": 0}, "mean_difference": 0.57, "mean_absolute_difference_as_percent_of_the_mean_size": 172.7, "mean_absolute_difference_in_changes_between_members_as_percent_of_their_mean_size": 33.3}}}, {"quantity": "the adsorption energy, in eV", "methods_and_checks": ["Plane-wave PAW DFT on slabs in VASP 6.6.1, with no zero-point terms. A learned potential proposed the structures, r²SCAN+rVV10 converged them, and any other method is a single point on those. This sort of step missed our check against measurements. Against 3 measured activation energies of hydrides' and HCl's sticking on Si(001) and Ge(001), with zero-point terms added and the lowest of our mechanisms for each, r²SCAN+rVV10 was off by 0.33 eV on average (98% of their mean size), and too low in each. On the same structures the error was 0.26 eV (77%) in HSE06-D3(BJ), 0.21 eV (62%) in rev-vdW-DF2, 0.19 eV (57%) in RPBE. An apparent activation energy of sticking is only a rough measure of the saddle's energy from the gas. These checks, and any counts of repeated searches, are from calculations in our DFT code, another code. On our DFT code's structures for 81 cases, VASP's barriers and energies differed from that code's by a mean 0.016 eV in r²SCAN+rVV10 (1.4% of their mean size), by 0.009 eV or less in HSE06-D3(BJ) and RPBE (under 1%), and by 0.031 eV in rev-vdW-DF2 (3%). In the 38 quickest of 64 cases that were repeated whole, r²SCAN+rVV10's values differed by a median 0.013 eV (1%). But three of those searches ended with another path or site, and had values up to fourfold, or 1.5 eV, apart. RPBE has no dispersion term, so can put a state that dispersion binds, as it does a large adsorbed molecule, far too high. The methods' agreement is therefore also counted without it."], "members": [{"member": "AlAs, at two bonded surface atoms (bare Al and bare As)", "r²SCAN+rVV10": -1.09, "HSE06-D3(BJ)": -1.22, "rev-vdW-DF2": -1.01, "RPBE": -0.47}, {"member": "GaP, at two bonded surface atoms (bare Ga and bare P)", "r²SCAN+rVV10": -0.99, "HSE06-D3(BJ)": -1.11, "rev-vdW-DF2": -0.93, "RPBE": -0.33}], "agreement": {"margin": 0.03, "all methods but RPBE": {"on_each_member's_sign": {"agree": 2, "disagree": 0}, "on_each_pair's_order": {"agree": 1, "disagree": 0}}, "all methods": {"on_each_member's_sign": {"agree": 2, "disagree": 0}, "on_each_pair's_order": {"agree": 1, "disagree": 0}}, "HSE06-D3(BJ) against r²SCAN+rVV10": {"on_each_member's_sign": {"agree": 2, "disagree": 0}, "on_each_pair's_order": {"agree": 1, "disagree": 0}, "mean_difference": -0.125, "mean_absolute_difference_as_percent_of_the_mean_size": 12.0, "mean_absolute_difference_in_changes_between_members_as_percent_of_their_mean_size": 10.0}, "rev-vdW-DF2 against r²SCAN+rVV10": {"on_each_member's_sign": {"agree": 2, "disagree": 0}, "on_each_pair's_order": {"agree": 1, "disagree": 0}, "mean_difference": 0.07, "mean_absolute_difference_as_percent_of_the_mean_size": 6.7, "mean_absolute_difference_in_changes_between_members_as_percent_of_their_mean_size": 20.0}, "RPBE against r²SCAN+rVV10": {"on_each_member's_sign": {"agree": 2, "disagree": 0}, "on_each_pair's_order": {"agree": 1, "disagree": 0}, "mean_difference": 0.64, "mean_absolute_difference_as_percent_of_the_mean_size": 61.5, "mean_absolute_difference_in_changes_between_members_as_percent_of_their_mean_size": 40.0}}}, {"quantity": "the reaction energy, in eV", "methods_and_checks": ["Plane-wave PAW DFT on slabs in VASP 6.6.1, with no zero-point terms. A learned potential proposed the structures, r²SCAN+rVV10 converged them, and any other method is a single point on those. This sort of step missed our check against measurements. Against 3 measured activation energies of hydrides' and HCl's sticking on Si(001) and Ge(001), with zero-point terms added and the lowest of our mechanisms for each, r²SCAN+rVV10 was off by 0.33 eV on average (98% of their mean size), and too low in each. On the same structures the error was 0.26 eV (77%) in HSE06-D3(BJ), 0.21 eV (62%) in rev-vdW-DF2, 0.19 eV (57%) in RPBE. An apparent activation energy of sticking is only a rough measure of the saddle's energy from the gas. These checks, and any counts of repeated searches, are from calculations in our DFT code, another code. On our DFT code's structures for 81 cases, VASP's barriers and energies differed from that code's by a mean 0.016 eV in r²SCAN+rVV10 (1.4% of their mean size), by 0.009 eV or less in HSE06-D3(BJ) and RPBE (under 1%), and by 0.031 eV in rev-vdW-DF2 (3%). In the 38 quickest of 64 cases that were repeated whole, r²SCAN+rVV10's values differed by a median 0.013 eV (1%). But three of those searches ended with another path or site, and had values up to fourfold, or 1.5 eV, apart. RPBE has no dispersion term, so can put a state that dispersion binds, as it does a large adsorbed molecule, far too high. The methods' agreement is therefore also counted without it."], "members": [{"member": "AlAs, at two bonded surface atoms (bare Al and bare As)", "r²SCAN+rVV10": -1.38, "HSE06-D3(BJ)": -1.53, "rev-vdW-DF2": -1.27, "RPBE": -0.78}, {"member": "GaP, at two bonded surface atoms (bare Ga and bare P)", "r²SCAN+rVV10": -1.41, "HSE06-D3(BJ)": -1.57, "rev-vdW-DF2": -1.31, "RPBE": -0.77}], "agreement": {"margin": 0.03, "all methods but RPBE": {"on_each_member's_sign": {"agree": 2, "disagree": 0}, "on_each_pair's_order": {"agree": 0, "disagree": 0, "too_close_to_tell": 1}}, "all methods": {"on_each_member's_sign": {"agree": 2, "disagree": 0}, "on_each_pair's_order": {"agree": 0, "disagree": 0, "too_close_to_tell": 1}}, "HSE06-D3(BJ) against r²SCAN+rVV10": {"on_each_member's_sign": {"agree": 2, "disagree": 0}, "on_each_pair's_order": {"agree": 0, "disagree": 0, "too_close_to_tell": 1}, "mean_difference": -0.155, "mean_absolute_difference_as_percent_of_the_mean_size": 11.1, "mean_absolute_difference_in_changes_between_members_as_percent_of_their_mean_size": 33.3}, "rev-vdW-DF2 against r²SCAN+rVV10": {"on_each_member's_sign": {"agree": 2, "disagree": 0}, "on_each_pair's_order": {"agree": 0, "disagree": 0, "too_close_to_tell": 1}, "mean_difference": 0.105, "mean_absolute_difference_as_percent_of_the_mean_size": 7.5, "mean_absolute_difference_in_changes_between_members_as_percent_of_their_mean_size": 33.3}, "RPBE against r²SCAN+rVV10": {"on_each_member's_sign": {"agree": 2, "disagree": 0}, "on_each_pair's_order": {"agree": 0, "disagree": 0, "too_close_to_tell": 1}, "mean_difference": 0.62, "mean_absolute_difference_as_percent_of_the_mean_size": 44.4, "mean_absolute_difference_in_changes_between_members_as_percent_of_their_mean_size": 133.3}}}]}